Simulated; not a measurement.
{"series": "A molecule parts over two of the surface's atoms (the etchant: HX; the proton's relay: none; the surface: bare β-Ga₂O₃(010); the earlier steps: 1 × HX on one O; the atoms to which its halves are drawn: Ga and OH)", "what_changes": "the halogen X", "about": "These values are gathered from the members' own records, and the series may have further members that aren't given here. A pair of members is compared in the methods that have both. The methods disagree on it if two put it in opposite orders, each by more than any stated margin, and it's otherwise too close to tell if one is within that margin. Signs are counted likewise. A percentage is null where the mean size is within the margin. Agreement between methods doesn't show that they're right.", "quantities": [{"quantity": "the barrier from the lowest earlier minimum on the surface to the saddle, in eV", "methods_and_checks": ["Plane-wave PAW DFT on slabs in VASP 6.6.1, with no zero-point terms. A learned potential proposed the structures, r²SCAN+rVV10 converged them, and any other method is a single point on those. This sort of step hasn't been checked against measurements. Where 17 saddles from the same search were set against experiments, mostly for small molecules on silicon and metals, r²SCAN+rVV10's energy from the gas was off by 0.38 eV on average (70% of their mean size), and too low in 16. These checks, and any counts of repeated searches, are from calculations in our DFT code, another code. The quickest 26 of 28 steps that were searched afresh in both codes had the same sort of outcome, though in one a search found only a part of the path. Their r²SCAN+rVV10 barriers and other energies differed by a mean 0.018 eV (under 2%), and by at most 0.05 eV but for two reaction energies (0.13 and 0.28 eV), whose searches probably found different products. The other 2 weren't compared. RPBE has no dispersion term, so can put a state that dispersion binds, as it does a large adsorbed molecule, far too high. The methods' agreement is therefore also counted without it."], "members": [{"member": "F", "r²SCAN+rVV10": 0.02, "HSE06-D3(BJ)": 0.04, "rev-vdW-DF2": 0.03, "RPBE": 0.08}, {"member": "Cl", "note": "Its own record lists a doubt.", "r²SCAN+rVV10": 0.15, "HSE06-D3(BJ)": 0.2, "rev-vdW-DF2": 0.16, "RPBE": 0.29}, {"member": "Br", "note": "Its own record lists a doubt. It counts from the gas bound at another site.", "r²SCAN+rVV10": 0.51, "HSE06-D3(BJ)": 0.58, "rev-vdW-DF2": 0.46, "RPBE": 0.41}], "agreement": {"margin": 0.03, "all methods but RPBE": {"on_each_member's_sign": {"agree": 2, "disagree": 0, "too_close_to_tell": 1}, "on_each_pair's_order": {"agree": 3, "disagree": 0}}, "all methods": {"on_each_member's_sign": {"agree": 2, "disagree": 0, "too_close_to_tell": 1}, "on_each_pair's_order": {"agree": 3, "disagree": 0}}, "HSE06-D3(BJ) against r²SCAN+rVV10": {"on_each_member's_sign": {"agree": 2, "disagree": 0, "too_close_to_tell": 1}, "on_each_pair's_order": {"agree": 3, "disagree": 0}, "mean_difference": 0.0467, "mean_absolute_difference_as_percent_of_the_mean_size": 20.6, "mean_absolute_difference_in_changes_between_members_as_percent_of_their_mean_size": 10.2}, "rev-vdW-DF2 against r²SCAN+rVV10": {"on_each_member's_sign": {"agree": 2, "disagree": 0, "too_close_to_tell": 1}, "on_each_pair's_order": {"agree": 3, "disagree": 0}, "mean_difference": -0.01, "mean_absolute_difference_as_percent_of_the_mean_size": 10.3, "mean_absolute_difference_in_changes_between_members_as_percent_of_their_mean_size": 12.2}, "RPBE against r²SCAN+rVV10": {"on_each_member's_sign": {"agree": 2, "disagree": 0, "too_close_to_tell": 1}, "on_each_pair's_order": {"agree": 3, "disagree": 0}, "mean_difference": 0.0333, "mean_absolute_difference_as_percent_of_the_mean_size": 44.1, "mean_absolute_difference_in_changes_between_members_as_percent_of_their_mean_size": 49.0}}}, {"quantity": "the largest rise on the whole way from the reactants to the products, any desorption included, in eV", "methods_and_checks": ["Plane-wave PAW DFT on slabs in VASP 6.6.1, with no zero-point terms. A learned potential proposed the structures, r²SCAN+rVV10 converged them, and any other method is a single point on those. This sort of step hasn't been checked against measurements. Where 17 saddles from the same search were set against experiments, mostly for small molecules on silicon and metals, r²SCAN+rVV10's energy from the gas was off by 0.38 eV on average (70% of their mean size), and too low in 16. These checks, and any counts of repeated searches, are from calculations in our DFT code, another code. The quickest 26 of 28 steps that were searched afresh in both codes had the same sort of outcome, though in one a search found only a part of the path. Their r²SCAN+rVV10 barriers and other energies differed by a mean 0.018 eV (under 2%), and by at most 0.05 eV but for two reaction energies (0.13 and 0.28 eV), whose searches probably found different products. The other 2 weren't compared. RPBE has no dispersion term, so can put a state that dispersion binds, as it does a large adsorbed molecule, far too high. The methods' agreement is therefore also counted without it."], "members": [{"member": "F", "note": "Once what leaves is taken away, F123 moves by 1.3 Å and bonds to Ga103. No path with both motions was calculated, and one may rise higher.", "r²SCAN+rVV10": 1.76, "HSE06-D3(BJ)": 1.67, "rev-vdW-DF2": 1.56, "RPBE": 0.97}, {"member": "Cl", "note": "Its own record lists a doubt. Once what leaves is taken away, Cl123 moves by 1.6 Å and bonds to Ga103. No path with both motions was calculated, and one may rise higher.", "r²SCAN+rVV10": 1.44, "HSE06-D3(BJ)": 1.32, "rev-vdW-DF2": 1.24, "RPBE": 0.71}, {"member": "Br", "note": "Its own record lists a doubt. Once what leaves is taken away, Br123 moves by 1.7 Å and bonds to Ga103. No path with both motions was calculated, and one may rise higher.", "r²SCAN+rVV10": 1.37, "HSE06-D3(BJ)": 1.24, "rev-vdW-DF2": 1.16, "RPBE": 0.64}], "agreement": {"margin": 0.03, "all methods but RPBE": {"on_each_member's_sign": {"agree": 3, "disagree": 0}, "on_each_pair's_order": {"agree": 3, "disagree": 0}}, "all methods": {"on_each_member's_sign": {"agree": 3, "disagree": 0}, "on_each_pair's_order": {"agree": 3, "disagree": 0}}, "HSE06-D3(BJ) against r²SCAN+rVV10": {"on_each_member's_sign": {"agree": 3, "disagree": 0}, "on_each_pair's_order": {"agree": 3, "disagree": 0}, "mean_difference": -0.113, "mean_absolute_difference_as_percent_of_the_mean_size": 7.4, "mean_absolute_difference_in_changes_between_members_as_percent_of_their_mean_size": 10.3}, "rev-vdW-DF2 against r²SCAN+rVV10": {"on_each_member's_sign": {"agree": 3, "disagree": 0}, "on_each_pair's_order": {"agree": 3, "disagree": 0}, "mean_difference": -0.203, "mean_absolute_difference_as_percent_of_the_mean_size": 13.3, "mean_absolute_difference_in_changes_between_members_as_percent_of_their_mean_size": 2.6}, "RPBE against r²SCAN+rVV10": {"on_each_member's_sign": {"agree": 3, "disagree": 0}, "on_each_pair's_order": {"agree": 3, "disagree": 0}, "mean_difference": -0.75, "mean_absolute_difference_as_percent_of_the_mean_size": 49.2, "mean_absolute_difference_in_changes_between_members_as_percent_of_their_mean_size": 15.4}}}, {"quantity": "the saddle's energy from the gas, in eV", "methods_and_checks": ["Plane-wave PAW DFT on slabs in VASP 6.6.1, with no zero-point terms. A learned potential proposed the structures, r²SCAN+rVV10 converged them, and any other method is a single point on those. This sort of step hasn't been checked against measurements. Where 17 saddles from the same search were set against experiments, mostly for small molecules on silicon and metals, r²SCAN+rVV10's energy from the gas was off by 0.38 eV on average (70% of their mean size), and too low in 16. These checks, and any counts of repeated searches, are from calculations in our DFT code, another code. The quickest 26 of 28 steps that were searched afresh in both codes had the same sort of outcome, though in one a search found only a part of the path. Their r²SCAN+rVV10 barriers and other energies differed by a mean 0.018 eV (under 2%), and by at most 0.05 eV but for two reaction energies (0.13 and 0.28 eV), whose searches probably found different products. The other 2 weren't compared. RPBE has no dispersion term, so can put a state that dispersion binds, as it does a large adsorbed molecule, far too high. The methods' agreement is therefore also counted without it."], "members": [{"member": "F", "r²SCAN+rVV10": -0.41, "HSE06-D3(BJ)": -0.23, "rev-vdW-DF2": -0.28, "RPBE": 0.1}, {"member": "Cl", "note": "Its own record lists a doubt.", "r²SCAN+rVV10": -0.19, "HSE06-D3(BJ)": -0.09, "rev-vdW-DF2": -0.11, "RPBE": 0.34}, {"member": "Br", "note": "Its own record lists a doubt.", "r²SCAN+rVV10": -0.19, "HSE06-D3(BJ)": -0.13, "rev-vdW-DF2": -0.12, "RPBE": 0.34}], "agreement": {"margin": 0.03, "all methods but RPBE": {"on_each_member's_sign": {"agree": 3, "disagree": 0}, "on_each_pair's_order": {"agree": 2, "disagree": 0, "too_close_to_tell": 1}}, "all methods": {"on_each_member's_sign": {"agree": 0, "disagree": 3}, "on_each_pair's_order": {"agree": 2, "disagree": 0, "too_close_to_tell": 1}}, "HSE06-D3(BJ) against r²SCAN+rVV10": {"on_each_member's_sign": {"agree": 3, "disagree": 0}, "on_each_pair's_order": {"agree": 2, "disagree": 0, "too_close_to_tell": 1}, "mean_difference": 0.113, "mean_absolute_difference_as_percent_of_the_mean_size": 43.0, "mean_absolute_difference_in_changes_between_members_as_percent_of_their_mean_size": 54.5}, "rev-vdW-DF2 against r²SCAN+rVV10": {"on_each_member's_sign": {"agree": 3, "disagree": 0}, "on_each_pair's_order": {"agree": 2, "disagree": 0, "too_close_to_tell": 1}, "mean_difference": 0.0933, "mean_absolute_difference_as_percent_of_the_mean_size": 35.4, "mean_absolute_difference_in_changes_between_members_as_percent_of_their_mean_size": 27.3}, "RPBE against r²SCAN+rVV10": {"on_each_member's_sign": {"agree": 0, "disagree": 3}, "on_each_pair's_order": {"agree": 2, "disagree": 0, "too_close_to_tell": 1}, "mean_difference": 0.523, "mean_absolute_difference_as_percent_of_the_mean_size": 198.7, "mean_absolute_difference_in_changes_between_members_as_percent_of_their_mean_size": 9.1}}}, {"quantity": "the adsorption energy, in eV", "methods_and_checks": ["Plane-wave PAW DFT on slabs in VASP 6.6.1, with no zero-point terms. A learned potential proposed the structures, r²SCAN+rVV10 converged them, and any other method is a single point on those. This sort of step hasn't been checked against measurements. Where 17 saddles from the same search were set against experiments, mostly for small molecules on silicon and metals, r²SCAN+rVV10's energy from the gas was off by 0.38 eV on average (70% of their mean size), and too low in 16. These checks, and any counts of repeated searches, are from calculations in our DFT code, another code. The quickest 26 of 28 steps that were searched afresh in both codes had the same sort of outcome, though in one a search found only a part of the path. Their r²SCAN+rVV10 barriers and other energies differed by a mean 0.018 eV (under 2%), and by at most 0.05 eV but for two reaction energies (0.13 and 0.28 eV), whose searches probably found different products. The other 2 weren't compared. RPBE has no dispersion term, so can put a state that dispersion binds, as it does a large adsorbed molecule, far too high. The methods' agreement is therefore also counted without it."], "members": [{"member": "F", "r²SCAN+rVV10": -0.43, "HSE06-D3(BJ)": -0.27, "rev-vdW-DF2": -0.31, "RPBE": 0.02}, {"member": "Cl", "note": "Its own record lists a doubt.", "r²SCAN+rVV10": -0.34, "HSE06-D3(BJ)": -0.29, "rev-vdW-DF2": -0.26, "RPBE": 0.05}, {"member": "Br", "note": "Its own record lists a doubt.", "r²SCAN+rVV10": -0.7, "HSE06-D3(BJ)": -0.71, "rev-vdW-DF2": -0.58, "RPBE": -0.07}], "agreement": {"margin": 0.03, "all methods but RPBE": {"on_each_member's_sign": {"agree": 3, "disagree": 0}, "on_each_pair's_order": {"agree": 2, "disagree": 0, "too_close_to_tell": 1}}, "all methods": {"on_each_member's_sign": {"agree": 1, "disagree": 1, "too_close_to_tell": 1}, "on_each_pair's_order": {"agree": 2, "disagree": 0, "too_close_to_tell": 1}}, "HSE06-D3(BJ) against r²SCAN+rVV10": {"on_each_member's_sign": {"agree": 3, "disagree": 0}, "on_each_pair's_order": {"agree": 2, "disagree": 0, "too_close_to_tell": 1}, "mean_difference": 0.0667, "mean_absolute_difference_as_percent_of_the_mean_size": 15.0, "mean_absolute_difference_in_changes_between_members_as_percent_of_their_mean_size": 47.2}, "rev-vdW-DF2 against r²SCAN+rVV10": {"on_each_member's_sign": {"agree": 3, "disagree": 0}, "on_each_pair's_order": {"agree": 3, "disagree": 0}, "mean_difference": 0.107, "mean_absolute_difference_as_percent_of_the_mean_size": 21.8, "mean_absolute_difference_in_changes_between_members_as_percent_of_their_mean_size": 11.1}, "RPBE against r²SCAN+rVV10": {"on_each_member's_sign": {"agree": 1, "disagree": 1, "too_close_to_tell": 1}, "on_each_pair's_order": {"agree": 2, "disagree": 0, "too_close_to_tell": 1}, "mean_difference": 0.49, "mean_absolute_difference_as_percent_of_the_mean_size": 100.0, "mean_absolute_difference_in_changes_between_members_as_percent_of_their_mean_size": 66.7}}}, {"quantity": "the reaction energy, in eV", "methods_and_checks": ["Plane-wave PAW DFT on slabs in VASP 6.6.1, with no zero-point terms. A learned potential proposed the structures, r²SCAN+rVV10 converged them, and any other method is a single point on those. This sort of step hasn't been checked against measurements. Where 17 saddles from the same search were set against experiments, mostly for small molecules on silicon and metals, r²SCAN+rVV10's energy from the gas was off by 0.38 eV on average (70% of their mean size), and too low in 16. These checks, and any counts of repeated searches, are from calculations in our DFT code, another code. The quickest 26 of 28 steps that were searched afresh in both codes had the same sort of outcome, though in one a search found only a part of the path. Their r²SCAN+rVV10 barriers and other energies differed by a mean 0.018 eV (under 2%), and by at most 0.05 eV but for two reaction energies (0.13 and 0.28 eV), whose searches probably found different products. The other 2 weren't compared. RPBE has no dispersion term, so can put a state that dispersion binds, as it does a large adsorbed molecule, far too high. The methods' agreement is therefore also counted without it."], "members": [{"member": "F", "r²SCAN+rVV10": 0.4, "HSE06-D3(BJ)": 0.47, "rev-vdW-DF2": 0.42, "RPBE": 0.32}, {"member": "Cl", "note": "Its own record lists a doubt.", "r²SCAN+rVV10": 0.02, "HSE06-D3(BJ)": -0.08, "rev-vdW-DF2": 0.03, "RPBE": 0.11}, {"member": "Br", "note": "Its own record lists a doubt.", "r²SCAN+rVV10": -0.09, "HSE06-D3(BJ)": -0.25, "rev-vdW-DF2": -0.1, "RPBE": 0.01}], "agreement": {"margin": 0.03, "all methods but RPBE": {"on_each_member's_sign": {"agree": 2, "disagree": 0, "too_close_to_tell": 1}, "on_each_pair's_order": {"agree": 3, "disagree": 0}}, "all methods": {"on_each_member's_sign": {"agree": 1, "disagree": 1, "too_close_to_tell": 1}, "on_each_pair's_order": {"agree": 3, "disagree": 0}}, "HSE06-D3(BJ) against r²SCAN+rVV10": {"on_each_member's_sign": {"agree": 2, "disagree": 0, "too_close_to_tell": 1}, "on_each_pair's_order": {"agree": 3, "disagree": 0}, "mean_difference": -0.0633, "mean_absolute_difference_as_percent_of_the_mean_size": 64.7, "mean_absolute_difference_in_changes_between_members_as_percent_of_their_mean_size": 46.9}, "rev-vdW-DF2 against r²SCAN+rVV10": {"on_each_member's_sign": {"agree": 2, "disagree": 0, "too_close_to_tell": 1}, "on_each_pair's_order": {"agree": 3, "disagree": 0}, "mean_difference": 0.00667, "mean_absolute_difference_as_percent_of_the_mean_size": 7.8, "mean_absolute_difference_in_changes_between_members_as_percent_of_their_mean_size": 6.1}, "RPBE against r²SCAN+rVV10": {"on_each_member's_sign": {"agree": 1, "disagree": 0, "too_close_to_tell": 2}, "on_each_pair's_order": {"agree": 3, "disagree": 0}, "mean_difference": 0.0367, "mean_absolute_difference_as_percent_of_the_mean_size": 52.9, "mean_absolute_difference_in_changes_between_members_as_percent_of_their_mean_size": 36.7}}}]}